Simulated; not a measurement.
{"formula": "YSc2Fe9", "space_group": "R-3m", "property": "electric field gradients and quadrupole couplings", "method": {"name": "r²SCAN", "program": "dft", "known_error": "In our tests on 74 crystals, none a known magnet or with a U, 83 quadrupole couplings lay typically 10% from the measured ones, but small ones can be far off, and in four salts with nearly degenerate d orbitals Fe's Mössbauer splittings were mostly 1.6 to 3 times too large."}, "notes": ["The gradients are for atoms at rest. Vzz is the tensor's principal value of largest size. A coupling is the size of eQVzz/h, for the isotope's tabulated quadrupole moment Q (Stone, IAEA, INDC(NDS)-0833, 2021). A site's number counts its element's sites in the structure's order.", "At Y, Fe1, Fe2 and Fe3, a coarser mesh of k-points may change the gradient by up to a quarter, or by 0.04 × 10²¹ V/m² where it is small.", "The gradients are those of the magnetic state, whose order, uneven filling of the orbitals or slight distortion can give a site a gradient or an asymmetry that the structure's symmetry forbids. Where it makes a site's atoms differ, the largest is given. An NQR line leaves out the hyperfine field of that order, which would split it.", "The remaining notes are on the crystal's structure and ground state.", "r²SCAN puts the magnetic metals Cr, Fe and Co too low in energy beside many of their compounds, so one that has been made can seem unstable, most of all where that element is among its competing phases.", "r²SCAN can give a metal moments that are too large, or that the real one lacks, and can choose the wrong order."], "structure": {"cell": {"a": 5.051, "c": 23.95}, "sites": [["Y", "3a", 0, 0, 0], ["Sc", "6c", 0, 0, 0.1439], ["Fe", "3b", 0, 0, 0.5], ["Fe", "6c", 0, 0, 0.3329], ["Fe", "18h", 0.1666, 0.8334, 0.2501]], "relaxed_in": "r²SCAN", "starting_structure": "a calculated one from the Alexandria database"}, "values": {"sites": {"Y": {"Vzz_1e21_V_per_m2": 5.77, "asymmetry": 0.0}, "Sc": {"Vzz_1e21_V_per_m2": 0.51, "asymmetry": 0.0, "Vzz_axis": "along c", "isotope": "45Sc", "quadrupole_coupling_size_MHz": 2.72, "highest_NQR_line_MHz": 0.582}, "Fe1": {"Vzz_1e21_V_per_m2": -5.88, "asymmetry": 0.0}, "Fe2": {"Vzz_1e21_V_per_m2": -6.72, "asymmetry": 0.0}, "Fe3": {"Vzz_1e21_V_per_m2": -5.61, "asymmetry": 0.43}}}, "ground_state": {"method": "r²SCAN", "program": "dft", "energy_above_hull_meV_per_atom": 11, "magnetic_order": "ferrimagnetic"}, "run_times": {"this_property": ["r²SCAN single point with electric field gradients, 2 runs (12 atoms, spin-polarised): 21 s (500 k-points) and 45 s (1,323 k-points) on 16 vCPUs (AMD EPYC)."]}}